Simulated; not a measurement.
{"formula": "W3Ru3Ir2", "space_group": "Pmmm", "property": "electric field gradients and quadrupole couplings", "method": {"name": "r²SCAN", "program": "dft", "known_error": "In our tests on 74 crystals, 83 quadrupole couplings of various elements lay typically 10% from the measured ones, and within 25% four times in five, though small ones can be far off."}, "notes": ["Spin–orbit coupling is left out, which can move the gradients at and beside W and Ir. In our tests it moved some heavy elements' by next to nothing, and Bi's in Bi₂Se₃ by over half."], "caution": "Some of these results are doubtful; see the notes after them.", "structure": {"cell": {"a": 3.847, "b": 3.88, "c": 7.773}, "sites": [["W", "1a", 0, 0, 0], ["W", "2r", 0, 0.5, 0.2562], ["Ru", "1c", 0, 0, 0.5], ["Ru", "1f", 0.5, 0.5, 0], ["Ru", "1h", 0.5, 0.5, 0.5], ["Ir", "2s", 0.5, 0, 0.2533]], "relaxed_in": "r²SCAN", "starting_structure": "a calculated one from the Alexandria database"}, "values": {"sites": null}, "ground_state": {"method": "r²SCAN", "program": "dft", "energy_above_hull_meV_per_atom": 81, "magnetic_order": "none"}, "notes_on_the_results": {"notes": ["The gradients are for atoms at rest. Vzz is the tensor's principal value of largest size, in 10²¹ V/m², and η its asymmetry. C_Q is the size of eQVzz/h, for ¹⁹¹Ir, which has spin 3/2 and Q = +816 mb (Stone, IAEA, INDC(NDS)-0833, 2021). A site's number counts its element's sites in the structure's order. None is given as a value, since a gradient at Ir didn't settle.", "The gradient at Ir didn't settle, since its Vzz of about +0.42 changes by 0.18 on a coarser mesh of k-points.", "Vzz at other sites: W1 +8.54 (with η = 0.82, so of unsure sign), W2 −1.75, Ru1 −2.63, Ru2 −1.44, Ru3 −1.56.", "At another element's site that isn't called unsure, a coarser mesh of k-points may change the gradient by up to a quarter, or by 0.04 × 10²¹ V/m² where it is small."]}, "run_times": {"this_property": ["r²SCAN single point with electric field gradients, 2 runs (8 atoms, 800 eV cutoff): 63 s (1,568 k-points) and 72 s (3,468 k-points) on 16 vCPUs."]}}